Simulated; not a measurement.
{"formula": "La2Fe2GeSi", "space_group": "P4mm", "property": "relaxed structure and formation energy", "method": {"name": "r²SCAN", "program": "dft", "known_error": "On magnetic metals in our tests, it missed measured formation enthalpies by 0.08 eV per atom and volumes by 2% on average. Its competing phases and elements may have used any of our builds. Put on one zero, their energies agreed within 0.13 meV per atom in nine of ten, but about one magnetic run in fifty ended in another state."}, "notes": ["A learned potential took the relaxation's first steps, and DFT finished it. No distortion of lower symmetry was looked for, except any that an order of spins or orbitals brings, so the crystal may be unstable against one.", "The hull is built from a list of measured and predicted phases of these elements, in the same method. Most of those were relaxed by a learned potential and then loosely by DFT, which in a few left the potential's cell as it was.", "In our tests the cohesive energies of 22 transition metals missed by 0.4 eV per atom on average, and a compound carries its elements' errors in proportion.", "The states at the Fermi level are averaged over about 0.1 eV.", "A label such as La1 counts that element's sites, in the structure's order.", "Our list of phases has no other structure of this formula, so none was compared.", "r²SCAN puts the magnetic metals Cr, Fe and Co too low in energy beside many of their compounds, so one that has been made can seem unstable, most of all where that element is among its competing phases. In our tests, the formation energies of CoSb, Co₂P, Zr₂Co, HfCo₂, FeGe, FeSi and Cr₃Si lay about 0.1 to 0.2 eV per atom above measured ones, but those of Pt's alloys with Cr or Fe (CrPt₃, FePt, FePt₃ and Fe₃Pt) lay about as far below.", "r²SCAN can give a metal moments that are too large, or that the real one lacks, and can choose the wrong order."], "caution": "Some of these results are doubtful; see the notes after them.", "values": {"formation_energy_eV_per_atom": -0.477, "energy_above_hull_meV_per_atom": 143, "cohesive_energy_eV_per_atom": 4.77, "band_gap_eV": 0.0, "states_at_fermi_level_per_eV_per_atom": 0.69, "unenhanced_sommerfeld_coefficient_mJ_per_K2_per_mol_of_atoms": 1.62, "density_g_per_cm3": 6.43, "volume_Å3_per_atom": 21.12, "magnetic_order": "antiferromagnetic", "kind_of_order_is_decided_in_this_method": true, "net_moment_μB_per_formula_unit": 0.0, "dimensions_of_bonding": 3, "is_polar": true, "nearest_neighbours_Å": {"Fe–Si": 2.44, "Fe–Ge": 2.51, "La–Fe": 3.07}, "neighbours": {"La1": "4 Fe at 3.07 Å, 4 Si at 3.16 Å, 2 Ge at 3.48 and 3.55 Å and 4 La at 3.93 Å", "La2": "4 Fe at 3.11 Å, 4 Ge at 3.15 Å, 2 Si at 3.49 and 3.54 Å and 4 La at 3.93 Å", "Fe": "2 Si at 2.44 Å, 2 Ge at 2.51 Å, 4 Fe at 3.00 Å and 4 La (2 at 3.07 and 2 at 3.11 Å)", "Ge": "4 Fe at 2.51 Å and 6 La (4 at 3.15, 1 at 3.48 and 1 at 3.55 Å)", "Si": "4 Fe at 2.44 Å and 6 La (4 at 3.16, 1 at 3.49 and 1 at 3.54 Å)"}, "shortest_distances_of_other_pairs_Å": {"Ge–Si": 3.94}, "lowest_mixture_of_other_formulas": [{"formula": "La4Ge3", "space_group": "I-43d", "share_of_atoms": 0.389, "formation_energy_eV_per_atom": -0.974, "structure_is_by_analogy": true}, {"formula": "LaFe3Si2", "space_group": "P6_3/mmc", "share_of_atoms": 0.333, "formation_energy_eV_per_atom": -0.456, "structure_is_from": "Alexandria"}, {"formula": "Fe", "share_of_atoms": 0.167}, {"formula": "LaSi", "space_group": "Cmcm", "share_of_atoms": 0.111, "formation_energy_eV_per_atom": -0.809, "structure_is_from": "the Materials Project"}], "energy_above_that_mixture_meV_per_atom": 143}, "structure": {"cell": {"a": 4.244, "c": 7.033}, "sites": [["La", "1a", 0, 0, 0], ["La", "1b", 0.5, 0.5, 0.3607], ["Fe", "2c", 0.5, 0, 0.6847], ["Ge", "1a", 0, 0, 0.4948], ["Si", "1b", 0.5, 0.5, 0.8571]], "relaxed_in": "r²SCAN", "before_relaxation": {"source": "a calculated one from the Open Quantum Materials Database", "space_group": "P4mm", "cell": {"a": 4.148, "c": 7.04}, "sites": [["La", "1a", 0, 0, 0], ["La", "1b", 0.5, 0.5, 0.3793], ["Fe", "2c", 0.5, 0, 0.6955], ["Ge", "1a", 0, 0, 0.52], ["Si", "1b", 0.5, 0.5, 0.8502]]}}, "notes_on_the_results": {"notes": ["The formation energy is relative to double hcp La, ferromagnetic bcc Fe, diamond Ge and diamond Si.", "In its magnetic order, a distortion strains the crystal by up to 0.8%, which is averaged out in the structure that is given."]}, "run_times": {"relaxation_and_ground_state": ["The learned potential PET-OMat, first guess at the structure, which DFT may not use (6 atoms): 7 s on 4 vCPUs (AMD EPYC).", "r²SCAN single point, 19 runs: from 9 s (6 atoms, 72 k-points, spin-polarised) to 42 s (12 atoms, 147 k-points, spin-polarised, light settings) on 4 vCPUs (AMD EPYC), summing to 7.6 min.", "r²SCAN single point, 7 runs (spin-polarised): from 13 s (24 atoms, 75 k-points, light settings) to 2.5 min (24 atoms, 192 k-points) on 16 vCPUs (AMD EPYC), summing to 4.7 min.", "r²SCAN relaxation, 4 runs (spin-polarised): from 21 s (12 atoms, 150 k-points, 7 steps) to 2.0 min (24 atoms, 100 k-points, 8 steps) on 16 vCPUs (AMD EPYC), summing to 3.2 min.", "r²SCAN relaxation (6 atoms, 294 k-points, 7 steps): 23 s on 4 vCPUs (AMD EPYC).", "r²SCAN single point with band energies (12 atoms, 400 k-points, bands at 180 k-points, spin-polarised): 60 s on 16 vCPUs (AMD EPYC).", "Together these used 2.9 vCPU-hours."]}}